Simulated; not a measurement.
{"material": "amorphous SiO₂/largely crystalline HfO₂ with an oxide layer of 50% Ce and 50% W", "family": "dipole layers between amorphous silica and largely crystalline hafnia", "design": {"dopant": "Ce", "codopant": "W", "share": 50}, "added_cations_1e14_per_cm2": {"Ce": 3.63, "W": 3.63}, "method": "Learned potentials made this structure. NEP89 quenched the two films, and PET-MAD relaxed them, and then, with every mass set to 25 u, melted the middle of the stack at 5000 K, held it at 3200 K for 4.5 ps, cooled it to 1400 K in 9 ps and then to 100 K, and relaxed it. r²SCAN at 500 eV (PAW, Γ point, dipole correction) then relaxed it for up to 12 steps, towards 0.12 eV/Å. Atoms tagged 0 stayed where the potentials put them, and those tagged 2 moved as one body. The undoped stacks' and crystalline oxides' values were calculated beforehand in the DFT code, with the same PAW files. A threshold shift is the vacuum step of a blank, which is the same stack with a layer of HfO₂, less this stack's.", "check_against_measurements": "This method missed its check: for six elements, differences between mean shifts were 0.32 V off, where 0.25 was allowed and predicting no change gives 0.44. That supports a large change's direction, and not its size. The other quantities are unchecked. No measured shift was compared for Ce. No measured shift was compared for W.", "limits": "There is no silicon channel, gate metal or fixed charge, and the layer was put at the interface by hand. The potentials have no explicit long-range electrostatics. PET-MAD's energies favour large dipoles more than r²SCAN's do, so it probably exaggerates differences between layers. The slab's free faces can set its gap. The melt's height is fixed by an assumed volume for each oxide, which the added thickness mostly repeats.", "note": "This is one small glass. Its step scatters from glass to glass by 0.6 to 1.2 V, depending on the layer, so only the mean of many is a prediction. A state's shares are as the DFT code divides it among the atoms, and another division would give other shares.", "zero_of_the_shifts": "The blank only adds HfO₂ to HfO₂, which should shift nothing, yet its vacuum step lies 0.26 ± 0.05 V from that of the stack with no layer, for an unknown cause. So the zero of these shifts is unsure by about that much, and those from the blank were mostly more negative than the measured ones.", "threshold_shift_of_all_cells_V": {"mean": -0.465, "standard_error": 0.059, "cells": 124, "mean_from_the_stack_with_no_layer": -0.196}, "r2SCAN": {"vacuum_step_hafnia_less_silica_eV": -0.253, "slab_gap_eV": 1.135, "highest_filled_state_shares": {"O": 0.95, "Si": 0.0, "Hf": 0.05, "Ce": 0.0, "W": 0.0}, "lowest_empty_state_shares": {"O": 0.03, "Si": 0.0, "Hf": 0.0, "Ce": 0.96, "W": 0.0}, "threshold_shift_V": -0.976, "largest_force_left_eV_per_angstrom": 0.318, "dopants": {"Ce": {"effective_coordination_number": 4.84, "oxygen_bond_angstrom": 2.211, "share_of_its_oxygens_on_Si": 0.12, "share_of_its_oxygens_on_Hf": 0.35}, "W": {"effective_coordination_number": 4.13, "oxygen_bond_angstrom": 1.804, "share_of_its_oxygens_on_Si": 0.0, "share_of_its_oxygens_on_Hf": 0.5}}, "Si_O_Si_bridges": 47, "oxygens_on_one_Si": 2, "O_O_bonds": 0}, "structure_from_the_learned_potentials": {"cell_angstrom": [10.5, 10.5, 30.0], "elements": "O Si O O Si Si O O O O O Si O Si O Si O O Si O O O O Si Si O Si O Si O Si O O O Si Si O O Si O O O Si O Si O Si Si Si O O O Si Si O O O Si O O O O O O O Si O O O O O O O O O Hf Hf O O O O O O O O Hf O O O O O O O Hf O O O O O O Hf Hf O O O O Hf O Hf Hf O O O Hf Hf O O O O Hf O O O Hf O Hf O O O Hf Hf Hf O Hf O Hf O Hf Hf Hf Hf O O Hf Ce O O O W O Ce O W O O O W O O O O O W O O O O O O Ce Ce O", "tags": "1000001100100110001011011011110010101011100100010011000011100010000010102122111222221221122212122111122111111221111212211121222222222211112211111111111111111111111111111111", "positions_angstrom": [[8.385, 9.468, 9.599], [5.124, 1.172, 6.198], [5.323, 3.706, 8.536], [8.865, 1.651, 5.901], [7.66, 2.62, 6.42], [10.136, 1.412, 6.871], [7.544, 1.663, 12.485], [3.67, 0.512, 10.375], [8.237, 4.099, 6.167], [4.528, 6.225, 8.542], [10.422, 8.874, 12.08], [8.641, 9.618, 8.028], [7.549, 8.554, 5.176], [3.431, 1.046, 11.895], [3.02, 2.595, 11.897], [0.167, 6.698, 8.562], [8.772, 8.165, 7.326], [3.753, 8.69, 9.003], [2.871, 9.972, 9.404], [9.89, 0.076, 7.749], [9.886, 4.358, 10.086], [4.944, 1.085, 12.561], [0.75, 8.021, 7.766], [9.683, 7.573, 11.46], [1.571, 9.166, 12.047], [2.434, 0.303, 8.061], [7.25, 8.795, 10.536], [8.086, 7.889, 11.591], [2.269, 3.571, 10.864], [3.296, 4.379, 9.933], [5.025, 7.752, 8.586], [9.002, 6.321, 5.357], [6.167, 1.859, 10.272], [10.246, 2.674, 7.899], [9.14, 2.05, 12.135], [6.013, 2.256, 8.733], [10.147, 1.243, 13.063], [3.163, 4.462, 7.138], [10.273, 2.857, 9.532], [1.336, 4.537, 11.767], [6.514, 9.958, 11.345], [3.552, 1.296, 5.817], [1.809, 5.321, 6.836], [2.12, 8.005, 12.998], [9.44, 5.14, 6.386], [1.423, 5.681, 8.389], [2.34, 0.419, 6.452], [10.224, 4.706, 11.674], [8.935, 7.883, 5.717], [7.305, 10.165, 7.303], [1.772, 9.319, 10.419], [6.508, 6.433, 15.376], [4.047, 4.688, 8.53], [1.264, 8.144, 6.216], [5.156, 1.198, 7.836], [0.493, 4.634, 6.116], [6.201, 7.918, 9.692], [6.294, 1.017, 11.639], [9.383, 1.864, 10.505], [9.471, 5.82, 7.863], [0.996, 1.225, 6.046], [10.416, 8.448, 5.313], [9.868, 6.17, 12.24], [2.024, 6.709, 5.97], [6.22, 2.295, 5.708], [6.49, 9.203, 6.255], [7.465, 2.416, 8.024], [5.609, 8.139, 7.11], [10.204, 7.243, 9.976], [2.268, 9.375, 5.929], [1.334, 2.626, 9.925], [5.518, 10.246, 5.52], [4.412, 5.023, 24.774], [0.222, 4.881, 21.025], [6.896, 10.272, 23.006], [8.371, 3.272, 24.393], [9.211, 6.941, 20.822], [5.44, 5.283, 20.928], [8.05, 10.213, 19.1], [1.646, 3.269, 23.008], [4.414, 8.521, 24.771], [6.893, 3.273, 23.011], [9.619, 3.281, 22.806], [4.414, 1.522, 24.771], [8.085, 8.415, 16.962], [5.781, 5.023, 23.301], [4.372, 10.274, 22.814], [3.162, 8.716, 20.047], [8.017, 3.5, 15.436], [1.646, 6.769, 23.01], [1.972, 1.517, 24.821], [9.666, 1.524, 24.76], [5.634, 1.377, 21.064], [0.533, 5.02, 23.293], [8.3, 8.63, 21.147], [7.226, 8.524, 24.822], [1.971, 5.017, 24.823], [8.308, 1.489, 20.874], [5.85, 9.236, 14.286], [0.306, 1.512, 21.096], [6.744, 8.692, 18.52], [0.536, 8.518, 23.29], [4.368, 6.774, 22.815], [8.146, 5.197, 20.859], [5.333, 8.697, 16.968], [0.171, 9.395, 14.904], [4.254, 6.919, 20.634], [0.37, 8.387, 21.128], [9.354, 6.76, 17.359], [0.536, 1.518, 23.29], [7.227, 1.521, 24.821], [7.944, 7.1, 19.118], [5.213, 3.899, 14.986], [6.888, 1.366, 19.414], [1.379, 8.318, 19.287], [1.972, 8.52, 24.821], [8.298, 0.266, 15.058], [6.895, 6.772, 23.011], [1.649, 10.27, 23.004], [8.732, 3.396, 17.384], [7.465, 3.384, 19.329], [2.444, 4.281, 17.382], [9.665, 5.025, 24.767], [9.12, 3.39, 20.779], [9.666, 8.521, 24.762], [8.372, 6.77, 24.394], [4.366, 3.278, 22.816], [9.619, 6.773, 22.805], [7.224, 5.022, 24.824], [3.117, 3.268, 24.4], [8.372, 10.271, 24.391], [5.784, 1.522, 23.299], [9.622, 10.273, 22.805], [3.119, 10.268, 24.397], [5.439, 8.538, 21.233], [6.682, 5.395, 19.3], [1.28, 5.198, 14.866], [4.446, 10.25, 20.707], [3.118, 6.768, 24.4], [5.784, 8.523, 23.299], [1.189, 4.915, 19.16], [2.114, 3.234, 19.766], [9.671, 7.059, 15.375], [9.409, 10.22, 20.692], [8.388, 8.757, 14.834], [8.045, 5.238, 17.558], [5.432, 4.916, 17.637], [10.429, 6.753, 19.17], [1.347, 3.885, 16.037], [2.491, 6.31, 19.708], [6.755, 2.056, 15.16], [4.97, 0.847, 15.946], [4.727, 9.63, 15.594], [0.43, 10.144, 19.272], [7.331, 1.879, 17.346], [2.956, 9.441, 15.34], [1.398, 1.602, 19.445], [3.701, 6.427, 15.639], [5.465, 7.121, 19.059], [9.344, 3.63, 12.493], [5.524, 10.328, 18.998], [10.32, 2.717, 16.135], [5.187, 5.436, 15.917], [0.046, 4.954, 17.316], [2.282, 0.103, 12.606], [1.09, 7.834, 17.262], [10.109, 3.024, 19.024], [2.112, 2.55, 15.066], [1.487, 1.404, 17.694], [0.583, 0.88, 14.994], [1.576, 7.527, 15.158], [2.828, 0.794, 20.104]]}, "structure_after_r2SCAN": {"cell_angstrom": [10.5, 10.5, 30.0], "elements": "O Si O O Si Si O O O O O Si O Si O Si O O Si O O O O Si Si O Si O Si O Si O O O Si Si O O Si O O O Si O Si O Si Si Si O O O Si Si O O O Si O O O O O O O Si O O O O O O O O O Hf Hf O O O O O O O O Hf O O O O O O O Hf O O O O O O Hf Hf O O O O Hf O Hf Hf O O O Hf Hf O O O O Hf O O O Hf O Hf O O O Hf Hf Hf O Hf O Hf O Hf Hf Hf Hf O O Hf Ce O O O W O Ce O W O O O W O O O O O W O O O O O O Ce Ce O", "tags": "1000001100100110001011011011110010101011100100010011000011100010000010102122111222221221122212122111122111111221111212211121222222222211112211111111111111111111111111111111", "positions_angstrom": [[8.402, 9.457, 9.596], [5.124, 1.172, 6.198], [5.323, 3.706, 8.536], [8.865, 1.651, 5.901], [7.66, 2.62, 6.42], [10.136, 1.412, 6.871], [7.628, 1.534, 12.435], [3.699, 0.492, 10.358], [8.237, 4.099, 6.167], [4.528, 6.225, 8.542], [10.48, 8.766, 12.153], [8.641, 9.618, 8.028], [7.549, 8.554, 5.176], [3.478, 1.022, 11.881], [3.066, 2.569, 11.868], [0.167, 6.698, 8.562], [8.772, 8.165, 7.326], [3.753, 8.69, 9.003], [2.869, 9.976, 9.398], [9.89, 0.076, 7.749], [9.899, 4.345, 10.067], [4.986, 1.041, 12.548], [0.75, 8.021, 7.766], [9.707, 7.511, 11.466], [1.627, 9.137, 12.002], [2.434, 0.303, 8.061], [7.268, 8.756, 10.514], [8.12, 7.865, 11.566], [2.278, 3.536, 10.855], [3.28, 4.364, 9.916], [5.025, 7.752, 8.586], [9.002, 6.321, 5.357], [6.181, 1.849, 10.27], [10.246, 2.674, 7.899], [9.2, 1.96, 12.025], [6.013, 2.256, 8.733], [10.293, 1.146, 12.819], [3.163, 4.462, 7.138], [10.282, 2.847, 9.513], [1.336, 4.49, 11.761], [6.482, 9.911, 11.276], [3.552, 1.296, 5.817], [1.809, 5.321, 6.836], [2.331, 7.916, 12.742], [9.44, 5.14, 6.386], [1.423, 5.681, 8.389], [2.34, 0.419, 6.452], [10.226, 4.645, 11.662], [8.935, 7.883, 5.717], [7.305, 10.165, 7.303], [1.713, 9.378, 10.376], [7.0, 6.379, 15.167], [4.047, 4.688, 8.53], [1.264, 8.144, 6.216], [5.156, 1.198, 7.836], [0.493, 4.634, 6.116], [6.226, 7.88, 9.665], [6.321, 0.964, 11.612], [9.34, 1.837, 10.39], [9.471, 5.82, 7.863], [0.996, 1.225, 6.046], [10.416, 8.448, 5.313], [9.844, 6.1, 12.228], [2.024, 6.709, 5.97], [6.22, 2.295, 5.708], [6.49, 9.203, 6.255], [7.465, 2.416, 8.024], [5.609, 8.139, 7.11], [10.234, 7.236, 9.982], [2.268, 9.375, 5.929], [1.331, 2.588, 9.929], [5.518, 10.246, 5.52], [4.99, 5.025, 24.526], [0.801, 4.877, 20.768], [7.474, 10.274, 22.758], [8.949, 3.275, 24.145], [9.779, 6.931, 20.588], [6.007, 5.275, 20.712], [8.644, 10.238, 18.849], [2.225, 3.271, 22.76], [4.992, 8.523, 24.523], [7.472, 3.276, 22.763], [10.197, 3.283, 22.558], [4.993, 1.524, 24.523], [8.682, 8.396, 16.784], [6.36, 5.025, 23.053], [4.95, 10.276, 22.566], [3.695, 8.7, 19.932], [8.378, 3.461, 15.256], [2.225, 6.771, 22.762], [2.55, 1.519, 24.573], [10.244, 1.526, 24.512], [6.173, 1.38, 20.835], [1.111, 5.022, 23.045], [8.851, 8.629, 20.844], [7.804, 8.526, 24.574], [2.549, 5.019, 24.575], [8.881, 1.485, 20.664], [6.696, 9.613, 14.206], [0.913, 1.499, 20.812], [7.341, 8.67, 18.381], [1.114, 8.52, 23.042], [4.946, 6.777, 22.567], [8.716, 5.179, 20.635], [5.981, 8.668, 16.762], [0.784, 9.394, 14.704], [4.824, 6.919, 20.414], [0.919, 8.397, 20.885], [9.909, 6.707, 17.173], [1.115, 1.521, 23.042], [7.805, 1.524, 24.573], [8.517, 7.041, 18.887], [5.656, 3.843, 14.783], [7.441, 1.348, 19.233], [1.962, 8.312, 19.079], [2.55, 8.522, 24.573], [9.1, 0.353, 15.105], [7.474, 6.774, 22.763], [2.227, 10.272, 22.756], [9.214, 3.349, 17.175], [8.013, 3.36, 19.105], [3.047, 4.226, 17.1], [10.243, 5.027, 24.519], [9.693, 3.388, 20.546], [10.245, 8.523, 24.514], [8.95, 6.773, 24.146], [4.945, 3.28, 22.568], [10.197, 6.775, 22.557], [7.803, 5.024, 24.576], [3.695, 3.27, 24.152], [8.951, 10.273, 24.143], [6.362, 1.524, 23.051], [10.2, 10.275, 22.557], [3.697, 10.27, 24.149], [6.032, 8.547, 20.964], [7.229, 5.362, 19.1], [1.88, 5.18, 14.615], [4.987, 10.25, 20.476], [3.697, 6.77, 24.152], [6.363, 8.525, 23.051], [1.786, 4.9, 18.923], [2.669, 3.201, 19.504], [10.269, 7.06, 15.197], [9.99, 10.222, 20.446], [9.063, 8.806, 14.706], [8.613, 5.199, 17.334], [5.996, 4.844, 17.435], [11.013, 6.765, 18.934], [1.895, 3.875, 15.795], [3.075, 6.306, 19.456], [7.117, 2.028, 15.054], [5.334, 0.848, 15.929], [5.384, 9.645, 15.419], [1.013, 10.144, 19.02], [7.804, 1.849, 17.15], [3.75, 9.188, 14.887], [1.951, 1.578, 19.13], [4.21, 6.369, 15.494], [6.026, 7.086, 18.827], [9.355, 3.534, 12.442], [6.105, 10.289, 18.796], [10.752, 2.867, 15.829], [5.693, 5.379, 15.732], [0.683, 5.006, 17.082], [2.339, 0.066, 12.587], [1.749, 7.897, 17.048], [10.638, 3.048, 18.76], [2.521, 2.491, 14.803], [1.872, 1.484, 17.365], [0.841, 0.959, 14.786], [2.147, 7.488, 14.972], [3.454, 0.754, 19.575]]}, "run_times": ["melt and quench of 2 cells with the learned potential PET-MAD, 64 runs (172 atoms): 3,196 to 5,453 s each on 4 vCPUs (AMD EPYC).", "r²SCAN relaxation, 128 runs (172 atoms): 432 to 8,788 s each on 16 vCPUs (AMD EPYC, Intel Xeon).", "HSE06 single point, 4 runs (172 atoms): 599 to 1,943 s each on 16 vCPUs (AMD EPYC, Intel Xeon)."]}